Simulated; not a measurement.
{"formula": "As2Se2S", "space_group": "C2/m", "property": "band gap", "method": {"name": "HSE06, without phonons or spin–orbit coupling, but for the values that name the coupling", "program": "dft", "known_error": "In our tests on 150 semiconductors to which it gave 1 to 4 eV, HSE06 missed the measured gap by 0.3 eV on average, and was up to about 1 eV too narrow in ionic ones."}, "notes": ["HSE06's band edges were sought on its k-mesh, at points where the ground state's bands lie at or near their edges, and where its own levels pointed to a narrower gap. So a place that symmetry doesn't fix is usually taken from those bands, and is only rough.", "Coordinates of k are in the reciprocal axes of the conventional cell."], "values": {"band_gap_eV": 1.11, "gap_type": "indirect", "valence_top_at": "near k = (0, 0.12, 0)", "conduction_bottom_at": "near k = (0.33, 0, −0.44)", "least_direct_gap_eV": 1.28, "least_direct_gap_at": "near k = (0.46, 0, −0.46)", "band_gap_with_spin_orbit_eV": 1.09}, "measured": ["Measured on As40S20Se40 (amorphous): optical gap 1.94 eV.", "Measured on As2SSe2 (amorphous): optical gap 1.62 eV (298 K, photon energy where absorption coefficient is about 8 cm-1, optical transmission)."], "structure": {"cell": {"a": 13.729, "b": 3.672, "c": 9.455, "beta": 95.85}, "sites": [["As", "4i", 0.1076, 0, 0.4223], ["As", "4i", 0.2938, 0, 0.8689], ["Se", "4i", 0.2672, 0, 0.3302], ["Se", "4i", 0.4758, 0, 0.7205], ["S", "4i", 0.1431, 0, 0.9569]], "relaxed_in": "r²SCAN+rVV10", "starting_structure": "a calculated one, made by putting other elements into a structure from the Materials Project or the Crystallography Open Database and relaxing it with the learned potential PET-OMat"}, "ground_state": {"method": "r²SCAN+rVV10", "program": "dft", "energy_above_hull_meV_per_atom": 34, "band_gap_eV": 0.78, "magnetic_order": "none"}, "notes_on_the_results": {"notes": ["The gap with spin–orbit coupling is HSE06's, less the 0.02 eV that the coupling takes from the gap in r²SCAN on this structure.", "The remaining notes are on the crystal's structure and ground state.", "The crystal lies 34 meV per atom above another structure of this formula, one from our own calculations in space group P1, whose strongest bonds, judged by their lengths, form layers."]}, "run_times": {"this_property": ["HSE06 single point with band energies (10 atoms, 81 k-points, bands at 10 k-points): 3.0 min on 16 vCPUs (AMD EPYC).", "r²SCAN single point, 2 runs (10 atoms): 6 s (40 k-points) and 14 s (160 k-points) on 4 vCPUs (AMD EPYC).", "r²SCAN single point with band energies (10 atoms, 108 k-points, bands at 159 k-points): 12 s on 16 vCPUs (AMD EPYC).", "r²SCAN single point with band energies, 3 runs (10 atoms, 108 k-points): from 12 s (bands at 10 k-points) to 18 s (bands at 55 k-points) on 4 vCPUs (AMD EPYC), summing to 44 s.", "r²SCAN+SOC single point with band energies (10 atoms, 81 k-points, with a search for the band edges): 6.5 min on 16 vCPUs (Intel Xeon).", "Together these used 2.7 vCPU-hours.", "Of these, the runs added for a study of the band edges with spin–orbit coupling used 1.9 vCPU-hours."]}}